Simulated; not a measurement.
{"formula": "Ba2AgAu3Ga4", "space_group": "P-4m2", "property": "relaxed structure and formation energy", "method": {"name": "r²SCAN", "program": "our DFT code", "known_error": "On alloys and other crystals with few anions or none in our tests, it missed measured formation enthalpies by 0.05 eV per atom and volumes by 1.5% on average. Its competing phases and elements may have used any of our builds. Put on one zero, their energies agreed within 0.13 meV per atom in nine of ten, but about one magnetic run in fifty ended in another state."}, "notes": ["A learned potential took the relaxation's first steps, and DFT finished it. No distortion of lower symmetry was looked for, except any that an order of spins or orbitals brings, so the crystal may be unstable against one.", "The values with spin–orbit coupling rest on a further run, with no atom moved. All the others leave it out. In our tests on six compounds, our DFT code and VASP differed by 0.01 eV per atom on average in the coupling's effect on the formation energy.", "The hull is built from a list of measured and predicted phases of these elements, in the same method. Most of those were relaxed by a learned potential and then loosely by DFT, which in a few left the potential's cell as it was.", "In our tests the cohesive energies of 22 transition metals missed by 0.4 eV per atom on average, and a compound carries its elements' errors in proportion.", "The states at the Fermi level are averaged over about 0.1 eV.", "A label such as Au1 counts that element's sites, in the structure's order.", "The formation energy is relative to bcc Ba, fcc Ag, fcc Au and α-Ga.", "Our list of phases has no other structure of this formula, so none was compared."], "structure": {"cell": {"a": 4.675, "c": 10.474}, "sites": [["Ba", "2g", 0, 0.5, 0.2528], ["Ag", "1a", 0, 0, 0], ["Au", "1b", 0.5, 0.5, 0], ["Au", "2g", 0, 0.5, 0.6242], ["Ga", "1c", 0.5, 0.5, 0.5], ["Ga", "1d", 0, 0, 0.5], ["Ga", "2g", 0, 0.5, 0.8784]], "relaxed_in": "r²SCAN", "before_relaxation": {"source": "a calculated one from the Alexandria database", "space_group": "P-4m2", "cell": {"a": 4.713, "c": 10.656}, "sites": [["Ba", "2g", 0, 0.5, 0.2529], ["Ag", "1a", 0, 0, 0], ["Au", "1b", 0.5, 0.5, 0], ["Au", "2g", 0, 0.5, 0.6262], ["Ga", "1c", 0.5, 0.5, 0.5], ["Ga", "1d", 0, 0, 0.5], ["Ga", "2g", 0, 0.5, 0.8779]]}}, "values": {"formation_energy_eV_per_atom": -0.557, "energy_above_hull_meV_per_atom": 19, "cohesive_energy_eV_per_atom": 3.41, "band_gap_eV": 0.0, "states_at_fermi_level_per_eV_per_atom": 0.56, "unenhanced_sommerfeld_coefficient_mJ_per_K2_per_mol_of_atoms": 1.31, "density_g_per_cm3": 9.08, "volume_Å3_per_atom": 22.89, "magnetic_order": "none", "formation_energy_with_spin_orbit_eV_per_atom": -0.571, "band_gap_with_spin_orbit_eV": 0.0, "states_at_fermi_level_with_spin_orbit_per_eV_per_atom": 0.53, "dimensions_of_bonding": 3, "is_polar": false, "nearest_neighbours_Å": {"Ag–Ga": 2.66, "Au–Ga": 2.66, "Ba–Ga": 3.49}, "neighbours": {"Ba": "8 Ga (4 at 3.49 and 4 at 3.58 Å), 2 Ag at 3.53 Å and 6 Au (2 at 3.53 and 4 at 3.55 Å)", "Ag": "4 Ga at 2.66 Å, 4 Au at 3.31 Å and 4 Ba at 3.53 Å", "Au1": "4 Ga at 2.66 Å, 4 Ag at 3.31 Å and 4 Ba at 3.53 Å", "Au2": "5 Ga (1 at 2.66 and 4 at 2.68 Å) and 4 Ba at 3.55 Å", "Ga1 and Ga2": "4 Au at 2.68 Å, 4 Ga at 3.31 Å and 4 Ba at 3.49 Å", "Ga3": "2 Ag at 2.66 Å, 3 Au at 2.66 Å and 4 Ba at 3.58 Å"}, "lowest_mixture_of_other_formulas": [{"formula": "BaAuGa3", "space_group": "Cmcm", "share_of_atoms": 0.5, "formation_energy_eV_per_atom": -0.594, "structure_is_by_analogy": true}, {"formula": "BaAu2Ga2", "space_group": "P4/nmm", "share_of_atoms": 0.25, "formation_energy_eV_per_atom": -0.625, "structure_is_by_analogy": true}, {"formula": "BaAu2", "space_group": "P6/mmm", "share_of_atoms": 0.15, "formation_energy_eV_per_atom": -0.816, "structure_is_from": "the Materials Project"}, {"formula": "Ag", "share_of_atoms": 0.1}], "energy_above_that_mixture_meV_per_atom": 19}, "notes_on_the_results": {"notes": ["No lower state came from starting with parallel or opposed spins."]}, "run_times": {"relaxation_and_ground_state": ["The learned potential PET-MAD, first guess at the structure, which DFT may not use (10 atoms): 11 s on 4 vCPUs (Intel Xeon).", "Our DFT code, r²SCAN single point, 8 runs (10 atoms): from 16 s (144 k-points, light settings) to 42 s (144 k-points, spin-polarised, light settings) on 4 vCPUs (AMD EPYC), summing to 3.7 min.", "Our DFT code, r²SCAN single point, 3 runs (20 atoms, 72 k-points, spin-polarised, light settings): 19 to 33 s each on 16 vCPUs (AMD EPYC), summing to 72 s.", "Our DFT code, r²SCAN relaxation (10 atoms, 192 k-points, 6 steps): 17 s on 16 vCPUs (AMD EPYC).", "Our DFT code, r²SCAN single point with band energies (10 atoms, 196 k-points, bands at 121 k-points): 19 s on 16 vCPUs (AMD EPYC).", "Our DFT code, r²SCAN single point with density of states (10 atoms, 72 k-points, 576-point k-mesh for the density of states): 38 s on 4 vCPUs (AMD EPYC).", "Our DFT code, r²SCAN+SOC single point with density of states (10 atoms, 72 k-points, 576-point k-mesh for the density of states): 37 s on 16 vCPUs (AMD EPYC).", "Together these used 57 vCPU-minutes."]}}